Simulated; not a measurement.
{"formula": "BaPd2In2", "space_group": "P4/nmm", "property": "relaxed structure and formation energy", "method": {"name": "r²SCAN", "program": "dft", "known_error": "On alloys and other crystals with few anions or none in our tests, it missed measured formation enthalpies by 0.05 eV per atom and volumes by 1.5% on average. Its competing phases and elements may have used any of our builds. Put on one zero, their energies agreed within 0.13 meV per atom in nine of ten, but about one magnetic run in fifty ended in another state."}, "notes": ["A learned potential took the relaxation's first steps, and DFT finished it. No distortion of lower symmetry was looked for, except any that an order of spins or orbitals brings, so the crystal may be unstable against one.", "The hull is built from a list of measured and predicted phases of these elements, in the same method. Most of those were relaxed by a learned potential and then loosely by DFT, which in a few left the potential's cell as it was.", "In our tests the cohesive energies of 22 transition metals missed by 0.4 eV per atom on average, and a compound carries its elements' errors in proportion.", "The states at the Fermi level are averaged over about 0.1 eV.", "A label such as Pd1 counts that element's sites, in the structure's order.", "The formation energy is relative to bcc Ba, fcc Pd (ferromagnetic in r²SCAN, unlike the real metal; the moments lower that metal by about 10 meV per Pd atom) and tetragonal In."], "structure": {"origin_choice": 2, "cell": {"a": 4.838, "c": 10.575}, "sites": [["Ba", "2c", 0.25, 0.25, 0.237], ["Pd", "2a", 0.75, 0.25, 0], ["Pd", "2c", 0.25, 0.25, 0.6247], ["In", "2b", 0.75, 0.25, 0.5], ["In", "2c", 0.25, 0.25, 0.883]], "relaxed_in": "r²SCAN", "before_relaxation": {"source": "a calculated one from the Alexandria database", "space_group": "P4/nmm", "origin_choice": 2, "cell": {"a": 4.845, "c": 10.807}, "sites": [["Ba", "2c", 0.25, 0.25, 0.2375], ["Pd", "2a", 0.75, 0.25, 0], ["Pd", "2c", 0.25, 0.25, 0.6272], ["In", "2b", 0.75, 0.25, 0.5], ["In", "2c", 0.25, 0.25, 0.8815]]}}, "values": {"formation_energy_eV_per_atom": -0.68, "energy_above_hull_meV_per_atom": 18, "cohesive_energy_eV_per_atom": 3.69, "band_gap_eV": 0.0, "states_at_fermi_level_per_eV_per_atom": 0.54, "unenhanced_sommerfeld_coefficient_mJ_per_K2_per_mol_of_atoms": 1.26, "density_g_per_cm3": 7.78, "volume_Å3_per_atom": 24.75, "magnetic_order": "none", "dimensions_of_bonding": 3, "is_polar": false, "nearest_neighbours_Å": {"Pd–In": 2.72, "Ba–Pd": 3.48}, "neighbours": {"Ba": "8 Pd (4 at 3.48 and 4 at 3.72 Å) and 9 In (4 at 3.65, 4 at 3.69 and 1 at 3.74 Å)", "Pd1": "4 In at 2.72 Å, 4 Pd at 3.42 Å and 4 Ba at 3.48 Å", "Pd2": "5 In (1 at 2.73 and 4 at 2.76 Å) and 4 Ba at 3.72 Å", "In1": "4 Pd at 2.76 Å, 4 In at 3.42 Å and 4 Ba at 3.69 Å", "In2": "5 Pd (4 at 2.72 and 1 at 2.73 Å) and 5 Ba (4 at 3.65 and 1 at 3.74 Å)"}, "lowest_mixture_of_other_formulas": [{"formula": "BaPd3In2", "space_group": "P6mm", "share_of_atoms": 0.6, "formation_energy_eV_per_atom": -0.707, "structure_is_from": "our own calculations"}, {"formula": "BaPdIn2", "space_group": "Cmcm", "share_of_atoms": 0.4, "formation_energy_eV_per_atom": -0.685, "structure_is_from": "the Materials Project"}], "energy_above_that_mixture_meV_per_atom": 18}, "notes_on_the_results": {"notes": ["Another structure of this formula, one built by analogy with a form of BaPt₂In₂, in space group I4/mmm, lies 49 meV per atom above the crystal.", "The relaxed crystal is itself among the listed phases, one from Alexandria.", "No lower state came from starting with parallel or opposed spins."]}, "run_times": {"relaxation_and_ground_state": ["The learned potential PET-MAD, first guess at the structure, which DFT may not use (10 atoms): 12 s on 4 vCPUs (AMD EPYC).", "r²SCAN single point, 9 runs: from 13 s (10 atoms, 128 k-points, light settings) to 34 s (10 atoms, 128 k-points, spin-polarised, light settings) on 4 vCPUs (AMD EPYC), summing to 3.3 min.", "r²SCAN single point, 2 runs (20 atoms, 64 k-points, spin-polarised, light settings): 16 to 17 s each on 16 vCPUs (AMD EPYC).", "r²SCAN relaxation (10 atoms, 192 k-points, 5 steps): 13 s on 16 vCPUs (AMD EPYC).", "r²SCAN single point with band energies (10 atoms, 192 k-points, bands at 93 k-points): 11 s on 16 vCPUs (AMD EPYC).", "Together these used 29 vCPU-minutes."]}}